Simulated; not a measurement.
{"formula": "Li2Si3O7", "space_group": "Pbcm", "property": "elastic stiffness", "method": {"name": "r²SCAN, from the stresses under strains of about 1% with the atoms relaxed, at 0 K", "program": "dft", "known_error": "In our tests of r²SCAN on semiconductors and insulators without moments, the bulk modulus was typically 6% from the measured one (167 crystals), and the shear modulus 4%, mostly too high (57)."}, "notes": ["The constants are the independent ones, in Voigt's notation, with x along a and y in the plane of a and b.", "The first three moduli are a polycrystal's, as Hill's means of Reuss's and Voigt's bounds, and they give the sound speeds and the Debye temperature. The hydrostatic bulk modulus is a single crystal's, in the limit of zero pressure. The minimum conductivity is Cahill's estimate of what vibrations alone would carry in the same solid fully disordered, at high temperature, and isn't the crystal's.", "An elastically stable crystal can still have unstable vibrations.", "The remaining notes are on the crystal's structure and ground state.", "The gap in r²SCAN is typically 20 to 30% too narrow, by our tests."], "values": {"bulk_modulus_GPa": 74.9, "shear_modulus_GPa": 46.1, "young_modulus_GPa": 115, "poisson_ratio": 0.24, "elastically_stable": true, "elastic_constants_GPa": {"C11": 115, "C12": 39.2, "C13": 59.3, "C22": 129, "C23": 38.7, "C33": 165, "C44": 34.2, "C55": 47.3, "C66": 66.3}, "density_g_per_cm3": 2.44, "hydrostatic_bulk_modulus_GPa": 73.9, "bulk_modulus_bounds_GPa": [73.9, 75.9], "shear_modulus_bounds_GPa": [44.6, 47.7], "universal_anisotropy_index": 0.37, "bulk_over_shear_modulus": 1.62, "young_moduli_along_x_y_z_GPa": [88.7, 113, 131], "linear_compressibilities_along_x_y_z_per_TPa": [5.39, 5.26, 2.9], "longitudinal_sound_speed_km_per_s": 7.48, "transverse_sound_speed_km_per_s": 4.35, "mean_sound_speed_km_per_s": 4.83, "debye_temperature_K": 629, "minimum_lattice_thermal_conductivity_W_per_m_K": 1.7}, "structure": {"cell": {"a": 5.977, "b": 4.87, "c": 19.673}, "sites": [["Li", "8e", 0.1446, 0.0595, 0.0438], ["Si", "4d", 0.1514, 0.5824, 0.25], ["Si", "8e", 0.3536, 0.5546, 0.1039], ["O", "4d", 0.0758, 0.9011, 0.25], ["O", "8e", 0.1602, 0.0458, 0.5552], ["O", "8e", 0.2995, 0.5154, 0.1839], ["O", "8e", 0.4121, 0.6186, 0.5899]], "relaxed_in": "r²SCAN", "starting_structure": "a measured one from the Crystallography Open Database"}, "ground_state": {"method": "r²SCAN", "program": "dft", "energy_above_hull_meV_per_atom": 1, "magnetic_order": "none"}, "run_times": {"this_property": ["r²SCAN relaxation in a fixed cell for the elastic constants, 7 runs (48 atoms, 40 k-points): from 38 s (2 steps) to 2.5 min (5 steps) on 4 vCPUs, summing to 9.9 min."]}}